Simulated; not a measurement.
{"formula": "NaLi2PbF8", "space_group": "P2/m", "property": "refractive index and optical absorption", "method": {"name": "r²SCAN by independent particles, moved to HSE06's gap, without excitons, local fields, phonons or spin–orbit coupling", "program": "dft", "known_error": "We have no test on magnets, and in our tests on 54 other crystals with direct gaps over 1.2 eV, it missed the refractive index measured below the gap by 3% on average."}, "notes": ["In a magnet one shift for all transitions is crude, and those within an ion's own shell, which colour many such crystals, are missing. If p, d or f levels of Pb form a band edge, spin–orbit coupling mixes them, which can brighten a weak or forbidden transition, though not one that parity forbids, and can shrink the spread between polarisations.", "The onsets share the error of HSE06's gap. We have no test on such magnets, and in our tests on 44 magnetic insulators of 3d metals HSE06 missed the measured gap by 0.7 eV on average.", "Coordinates of k are in the reciprocal axes of the conventional cell.", "The remaining notes are on the crystal's structure and ground state.", "Where the moments lie on non-metals, the gap in r²SCAN can be far narrower than a hybrid functional's.", "r²SCAN can choose the wrong magnetic order, or give one to a crystal that really has none."], "caution": "The crystal's structure or ground state is in some doubt; see the notes after the results.", "structure": {"cell": {"a": 4.438, "b": 6.749, "c": 4.92, "beta": 92.92}, "sites": [["Na", "1a", 0, 0, 0], ["Li", "2l", 0.5, 0.2578, 0.5], ["Pb", "1b", 0, 0.5, 0], ["F", "2m", 0.2126, 0, 0.5865], ["F", "2n", 0.2668, 0.5, 0.664], ["F", "4o", 0.2538, 0.2684, 0.1685]], "relaxed_in": "r²SCAN", "starting_structure": "a calculated one from the Alexandria database"}, "values": {"refractive_index_at_long_wavelengths": 1.54, "electronic_permittivity": 2.37, "refractive_index_at_589_nm": 1.57, "refractive_index_at_589_nm_by_polarisation": {"at 15° from c": 1.49, "along b": 1.49, "at 18° from a": 1.72}, "birefringence_at_long_wavelengths": 0.179, "birefringence_at_589_nm": 0.232, "abbe_number": 20, "onset_of_direct_absorption_at_1_per_μm_eV": 3.63, "onset_above_band_gap_eV": 0.01, "onset_of_direct_absorption_at_10_per_μm_eV": 4.16, "direct_absorption_at_589_nm_per_μm": 0, "efficiency_of_an_ideal_solar_cell_0.5_μm_thick_by_direct_absorption_percent": 0.7}, "ground_state": {"method": "r²SCAN", "program": "dft", "energy_above_hull_meV_per_atom": 66, "magnetic_order": "ferromagnetic", "kind_of_order_is_decided_in_this_method": false}, "notes_on_the_results": {"notes": ["Every transition is moved up by 1.68 eV, which makes the least direct gap 3.63 eV, as in HSE06. That is also its band gap, to within 0.02 eV.", "The transition across r²SCAN's least direct gap, at the zone-boundary point k = (0.5, 0.5, −0.5), is weak: its Kane energy 2|p|²/m is 0.12 eV, as a mean over polarisations. No transition at that point up to 3.0 eV higher has a mean Kane energy of 1 eV.", "Some polarisation reaches 1 per μm at 3.63 eV, and each has done so by 4.76 eV. But they don't all reach it at once until 6.06 eV.", "Up to 11 eV, the mean ε₂, smoothed by 0.1 eV, has 5 peaks, of which the lowest in energy and the most prominent are 0.49 at 3.7 eV, 2.0 at 4.4 eV, 1.2 at 6.7 eV and 2.4 at 9.2 eV.", "The mean indices, the absorption, its onsets and the efficiency are from n and k averaged over the three principal polarisations, whose permittivities are the eigenvalues of the complex tensor. The electronic permittivity is the mean of those eigenvalues in the static limit, and so needn't be the mean index squared.", "The remaining notes are on the crystal's structure and ground state.", "Started from a learned potential's guess instead, DFT relaxes the crystal into another form, with space group P2/m and 12.69 Å³ per atom, which is 15 meV per atom lower, and which the energy above the hull doesn't count.", "The magnetic order is undecided, since the lowest states are too close to rank with confidence."]}, "run_times": {"this_property": ["HSE06 single point with band energies (12 atoms, 48 k-points, bands at 4 k-points, spin-polarised): 25 s on 16 vCPUs (Intel Xeon).", "r²SCAN single point with independent-particle optics (12 atoms, 288 k-points, 77 bands, k·p interpolation between the k-points, spin-polarised): 28 s on 16 vCPUs (Intel Xeon).", "r²SCAN single point with independent-particle optics (12 atoms, 288 k-points, 1 k-point for the optics, 18 empty bands, spin-polarised): 33 s on 16 vCPUs (Intel Xeon).", "Together these used 23 vCPU-minutes."]}}